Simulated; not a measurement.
{"formula": "Sr2CuZn7", "space_group": "P-4m2", "property": "Bader charges", "method": {"name": "r²SCAN, with Bader's analysis of the density", "program": "our DFT code", "known_error": "In our tests on over 100 crystals, our DFT code's and VASP's mean charges of an element differed by 0.01 e in the median, and by about 0.3 e at most, in perchlorates, where our DFT code's match a calculation with all the electrons."}, "notes": ["Sites are numbered by element in the order of the structure's list, and are given only where an element's atoms differ by 0.05 e or more.", "A Bader charge is not an oxidation state: in a salt it's usually smaller, and in an alloy it also counts how the atoms share the space.", "Our own script averages the atoms' charges, and gives any maximum of the density on a bond between two like atoms of a non-metal or metalloid to those atoms.", "Electrons between the atoms, as in an electride, count as an atom's unless the density has a maximum there."], "structure": {"cell": {"a": 4.378, "c": 10.299}, "sites": [["Sr", "2g", 0, 0.5, 0.2456], ["Cu", "1a", 0, 0, 0], ["Zn", "1b", 0.5, 0.5, 0], ["Zn", "1c", 0.5, 0.5, 0.5], ["Zn", "1d", 0, 0, 0.5], ["Zn", "2g", 0, 0.5, 0.6299], ["Zn", "2g", 0, 0.5, 0.8826]], "relaxed_in": "r²SCAN", "starting_structure": "a calculated one from the Alexandria database"}, "values": {"mean_charges_e": {"Sr": 1.38, "Cu": -0.41, "Zn": -0.34}, "charges_of_unlike_sites_e": {"Zn1": -0.27, "Zn2": -0.26, "Zn3": -0.26, "Zn4": -0.44, "Zn5": -0.35}, "mean_basin_volumes_Å3": {"Sr": 19.2, "Cu": 18.7, "Zn": 20.0}}, "ground_state": {"method": "r²SCAN", "program": "our DFT code", "energy_above_hull_meV_per_atom": 37, "magnetic_order": "none"}, "run_times": {"this_property": ["Our DFT code, r²SCAN single point with Bader charges (10 atoms, 432 k-points): 44 s on 4 vCPUs (AMD EPYC)."]}}